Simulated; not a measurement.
{"material": "amorphous Ge₃₉As₂₉Te₃₂", "family": "selector and phase-change alloys", "design": {"base": "Ge", "second": "Te", "second_percent": 32, "third": "As", "third_percent": 29, "fourth": null, "fourth_percent": 0}, "nominal_atomic_percent": {"As": 29.0, "Ge": 39.0, "Te": 32.0}, "method": "One cell of this glass, which learned potentials quenched from the melt and DFT then relaxed. One cell's values scatter about the glass's. The melts were cooled under a load, which was chosen to bring six trial glasses near their measured densities. So fast a quench leaves more disorder than a real glass has, and the composition may really crystallise or unmix. VASP then calculated the cells in r²SCAN+rVV10 at one k-point, without spin. A cell counts as relaxed if no force is over 0.15 eV/Å. A learned potential proposes how the ions follow a strain or a field, and directions in which it slides are pinned. That can leave one cell's modulus a fifth too high. The moduli are Voigt's averages, an upper bound. Neighbours are counted within 0.4 Å of the sum of their covalent radii but not across four-membered rings, and their means are over the atoms. The mean bond length averages each kind of bond's median. The formation energy is from the elements' crystals and molecules, whose runs had their own cutoff and k-meshes, with no correction. The electrons' responses are plain r²SCAN's. The spectrum is of independent electrons on a finer mesh, with the empty bands raised by HSE06's shift. Tauc's line is fitted where α is 100,000 to 400,000 per cm. The index is at 1550 nm, from that spectrum alone. The index leaves out the defects' absorption, below the Tauc gap or under 0.25 eV in r²SCAN. A nearly gapless cell's index can be a fifth from the others'.", "check_against_measurements": {"summary": "Against measurements on chalcogenide films and glasses, this method's mean error, and its root-mean-square error in a change, were: density 3% low and 4% (32 cases, and 1 with no value); Young's modulus 14% low and 20% (32 cases); index 7% high and 11% (18 cases); dielectric constant κ 4% high and 24% (8 cases, and 2 with no value); Tauc gap 22% low and 29% (27 cases). Over amorphous materials of all sorts, they were 1% high and 2% for 50 bond lengths, and 1% high and 13% for 53 coordination numbers. Between like materials the Tauc gap did no better than predicting no change. There were too few cases to judge dielectric constant κ. No formation energy or thermal conductivity was compared.", "properties": {"density": {"bar": "met", "least_change_taken_as_resolved": "10%"}, "Young's modulus": {"bar": "missed, with an error in a change of 20%, against a bar of 13% and 44% for predicting no change", "least_change_taken_as_resolved": "22%"}, "refractive index": {"bar": "missed, with an error in a change of 11%, against a bar of 3.5% and 22% for predicting no change", "least_change_taken_as_resolved": "13%"}, "mean bond length": {"bar": "missed, with an error in a change of 2.7% among films, against a bar of 2% and 22% for predicting no change", "least_change_taken_as_resolved": "4%"}, "mean coordination number": {"bar": "missed, with an error in a change of 13% (15% among films), against a bar of 10% and 69% for predicting no change", "least_change_taken_as_resolved": "17%"}}, "failed": {"Tauc gap, between like materials": "an error in a change of 29%, against a bar of 9% and 24% for predicting no change"}}, "doubts": ["Its gap in r²SCAN is under 0.25 eV on the spectrum's finer mesh, and defect levels often inflate such a cell's ε∞, which here is 19.2."], "atoms_in_the_cell": {"As": 30, "Ge": 40, "Te": 33}, "density_g_per_cm3": 5.171, "youngs_modulus_gpa": 30.994, "mean_coordination": 3.146, "mean_bond_length_angstrom": 2.584, "formation_energy_ev_per_atom": 0.094, "static_dielectric_constant": 30.78, "refractive_index": 4.544, "tauc_gap_ev": 0.405, "bulk_modulus_gpa": 21.368, "shear_modulus_gpa": 12.316, "electronic_dielectric_constant": 19.197, "hse06_gap_between_levels_at_gamma_ev": 0.606, "failures": [], "structure_from_the_learned_potential": {"cubic_cell_side_angstrom": 14.401, "positions_angstrom": {"As": [[2.929, 6.386, 4.289], [4.881, 0.284, 1.763], [10.282, 9.668, 8.316], [5.014, 1.601, 6.577], [2.662, 14.058, 4.169], [4.729, 13.81, 5.411], [7.017, 8.746, 6.482], [9.972, 7.938, 4.912], [0.34, 4.947, 6.723], [8.207, 12.659, 11.535], [5.845, 0.925, 12.968], [6.763, 4.65, 11.623], [6.357, 0.233, 3.726], [2.206, 11.162, 6.83], [6.449, 4.691, 9.128], [0.432, 3.163, 13.102], [10.815, 6.87, 2.831], [3.013, 4.578, 1.508], [3.684, 2.902, 14.235], [3.697, 10.063, 8.503], [14.242, 3.498, 8.692], [12.488, 5.401, 5.959], [5.923, 2.242, 0.636], [8.321, 5.86, 7.999], [2.819, 2.733, 6.367], [12.771, 4.195, 12.233], [5.123, 12.983, 10.788], [2.814, 5.669, 9.159], [12.49, 0.13, 1.187], [13.911, 5.292, 10.357]], "Ge": [[5.03, 6.677, 9.08], [1.22, 9.623, 2.269], [13.018, 6.014, 3.611], [11.894, 10.211, 3.34], [7.102, 9.499, 10.394], [11.496, 3.107, 6.578], [2.545, 8.375, 5.829], [11.867, 2.428, 10.696], [5.745, 11.235, 9.194], [4.394, 4.053, 12.152], [2.634, 9.484, 10.792], [4.395, 7.784, 2.834], [2.97, 11.979, 13.82], [7.45, 2.228, 11.62], [0.715, 7.175, 2.655], [12.825, 12.798, 6.21], [10.606, 9.664, 10.791], [8.239, 8.311, 8.562], [1.495, 0.656, 6.029], [11.952, 13.29, 10.57], [7.102, 13.338, 13.666], [9.267, 11.999, 8.956], [14.224, 10.747, 7.715], [8.916, 10.389, 5.455], [10.723, 13.196, 0.161], [13.891, 12.424, 0.638], [4.715, 8.142, 7.107], [11.574, 7.643, 6.902], [13.94, 0.982, 13.79], [1.329, 7.048, 7.641], [0.596, 4.497, 0.772], [6.881, 8.043, 3.085], [2.3, 3.286, 8.697], [5.0, 0.41, 9.003], [8.303, 10.166, 0.464], [11.903, 6.393, 9.353], [8.634, 10.303, 12.186], [10.222, 13.77, 12.227], [3.158, 1.775, 2.893], [7.7, 6.717, 5.111]], "Te": [[13.436, 0.87, 5.2], [1.655, 14.144, 0.47], [14.055, 6.847, 0.227], [13.937, 0.461, 11.169], [9.329, 4.727, 2.678], [13.6, 8.963, 5.752], [11.122, 13.862, 8.114], [4.999, 5.419, 5.752], [5.559, 2.803, 4.099], [2.575, 12.344, 11.201], [3.416, 1.967, 10.668], [9.467, 2.99, 4.855], [14.25, 11.681, 3.205], [7.832, 7.574, 0.684], [10.217, 4.287, 9.001], [7.197, 12.391, 7.307], [3.884, 6.82, 0.458], [1.716, 13.572, 8.143], [2.397, 5.768, 11.75], [5.573, 11.306, 14.223], [7.31, 10.655, 3.284], [10.946, 7.255, 11.654], [11.085, 10.606, 0.572], [3.58, 10.253, 3.122], [10.735, 12.418, 4.433], [0.197, 8.581, 9.454], [9.926, 1.951, 12.7], [1.44, 9.848, 14.024], [12.814, 11.001, 11.31], [7.593, 1.208, 9.281], [5.271, 7.97, 11.391], [13.519, 3.609, 2.704], [8.558, 13.94, 1.371]]}}, "structure_relaxed_by_dft": {"cubic_cell_side_angstrom": 14.434, "positions_angstrom": {"As": [[2.997, 6.429, 4.276], [4.892, 0.144, 1.792], [10.331, 9.693, 8.278], [5.01, 1.666, 6.693], [2.638, 14.098, 4.283], [4.692, 13.877, 5.547], [7.141, 8.686, 6.488], [10.025, 8.008, 4.756], [0.344, 4.975, 6.694], [8.283, 12.783, 11.579], [5.751, 0.816, 12.983], [6.768, 4.526, 11.688], [6.346, 0.178, 3.8], [2.356, 10.655, 6.572], [6.423, 4.594, 9.213], [0.387, 3.181, 13.134], [10.833, 6.815, 2.736], [3.045, 4.59, 1.519], [3.651, 2.84, 14.332], [3.841, 10.068, 8.424], [14.245, 3.539, 8.655], [12.511, 5.375, 5.934], [5.912, 2.127, 0.654], [8.3, 5.817, 8.089], [2.886, 2.876, 6.353], [12.782, 4.259, 12.271], [5.144, 13.303, 10.472], [2.833, 5.746, 9.247], [12.456, 0.158, 1.317], [13.898, 5.331, 10.343]], "Ge": [[5.112, 6.668, 9.26], [1.131, 9.647, 2.253], [13.013, 5.978, 3.586], [11.844, 10.287, 3.621], [7.096, 9.618, 10.307], [11.596, 3.039, 6.513], [2.725, 8.208, 6.072], [11.876, 2.469, 10.744], [5.83, 11.407, 9.023], [4.365, 4.029, 12.228], [2.79, 9.463, 10.686], [4.453, 7.843, 2.802], [3.102, 11.907, 14.086], [7.401, 2.074, 11.596], [0.674, 7.199, 2.734], [12.887, 12.919, 6.219], [10.76, 9.677, 10.737], [8.307, 8.286, 8.605], [1.499, 0.797, 6.12], [12.064, 13.309, 10.702], [7.114, 13.34, 13.713], [9.328, 12.032, 8.963], [0.045, 10.8, 7.724], [8.724, 10.568, 5.628], [10.703, 13.271, 0.281], [13.901, 12.517, 0.725], [4.899, 7.984, 7.206], [11.495, 7.605, 6.847], [13.856, 1.052, 13.92], [1.276, 7.038, 7.73], [0.635, 4.503, 0.766], [6.958, 8.197, 3.079], [2.275, 3.402, 8.69], [4.077, 0.271, 8.701], [8.39, 10.052, 14.391], [11.846, 6.337, 9.31], [8.759, 10.395, 11.977], [10.319, 13.791, 12.352], [3.242, 1.727, 2.907], [7.851, 6.719, 4.996]], "Te": [[13.474, 0.985, 5.226], [1.593, 14.197, 0.45], [14.125, 6.843, 0.258], [13.967, 0.534, 11.297], [9.35, 4.67, 2.566], [13.457, 9.076, 5.779], [11.195, 13.895, 8.262], [4.972, 5.429, 5.843], [5.664, 2.728, 4.075], [2.839, 12.183, 11.384], [3.243, 2.03, 10.683], [9.596, 2.93, 4.753], [14.25, 11.717, 3.263], [7.864, 7.611, 0.634], [10.172, 4.226, 9.049], [7.393, 12.556, 7.167], [4.121, 6.741, 0.428], [1.561, 13.799, 8.308], [2.373, 5.773, 11.836], [5.893, 11.16, 0.03], [7.263, 10.796, 3.395], [10.957, 7.277, 11.621], [10.966, 10.678, 0.67], [3.551, 10.297, 2.984], [10.708, 12.597, 4.584], [0.091, 8.646, 9.406], [9.929, 1.961, 12.705], [1.25, 10.021, 14.046], [12.961, 10.999, 11.395], [7.545, 1.175, 9.257], [5.3, 8.133, 11.509], [13.553, 3.586, 2.676], [8.531, 14.156, 1.327]]}}, "run_times": ["melt and quench on a learned NEP in LAMMPS, and an anneal on PET-MAD-S 1.6, 6 runs (97 to 103 atoms): 856 to 1,201 s each on 4 vCPUs (AMD EPYC).", "r²SCAN+rVV10 relaxation in VASP, 6 runs (97 to 103 atoms): 456 to 2,819 s each on 16 vCPUs (AMD EPYC, Intel Xeon).", "r²SCAN response to a field in VASP, 3 runs (97 to 103 atoms): 2,235 to 6,406 s each on 16 vCPUs (AMD EPYC, Intel Xeon).", "r²SCAN+rVV10 elastic constants in VASP, 6 runs (97 to 103 atoms): 969 to 1,915 s each on 16 vCPUs (AMD EPYC, Intel Xeon).", "HSE06 levels in VASP, 4 runs (97 to 103 atoms): 169 to 227 s each on 16 vCPUs (AMD EPYC, Intel Xeon).", "r²SCAN optical spectrum in VASP, 4 runs (97 to 103 atoms): 448 to 706 s each on 16 vCPUs (AMD EPYC, Intel Xeon).", "r²SCAN+rVV10 force constants in VASP, 2 runs (103 atoms): 400 to 671 s each on 16 vCPUs (AMD EPYC, Intel Xeon).", "r²SCAN response to a field in VASP, with no result: 7,959 s on 16 vCPUs (AMD EPYC)."]}